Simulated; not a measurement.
{"formula": "Ni2FeTaO6", "space_group": "R3", "property": "band gap", "method": {"name": "HSE06, without phonons or spin–orbit coupling, but for the values that name the coupling", "program": "dft", "known_error": "In our tests on 44 magnetic insulators of 3d metals, HSE06 missed the measured gap, mostly an edge of absorption, by 0.7 eV on average, and was usually too wide."}, "notes": ["Whether the gap is direct is judged in the zone of the magnetic cell, which is twice as large as the crystal's primitive cell and folds its bands.", "Excitations within a partly filled d shell can absorb light far below this gap.", "That is with the moments along c, and is only an estimate, since a magnet's band edges may be other states in the two methods.", "The remaining notes are on the crystal's structure and ground state.", "r²SCAN+U can choose the wrong magnetic order, or give one to a crystal that really has none."], "values": {"band_gap_eV": 3.61, "gap_type": "direct", "least_direct_gap_eV": 3.61, "band_gap_with_spin_orbit_eV": 3.58, "sizes_of_the_largest_moments_within_atomic_spheres_μB": {"Fe": 3.98, "Ni": 1.71, "O": 0.13}}, "structure": {"cell": {"a": 5.096, "c": 13.963}, "sites": [["Ni", "3a", 0, 0, 0], ["Ni", "3a", 0, 0, 0.4995], ["Fe", "3a", 0, 0, 0.7064], ["Ta", "3a", 0, 0, 0.2026], ["O", "9b", 0.032, 0.347, 0.2675], ["O", "9b", 0.0367, 0.6797, 0.769]], "relaxed_in": "r²SCAN+U (U = 2.4 eV on Ni and 2.5 eV on Fe)", "starting_structure": "a calculated one from the Alexandria database"}, "ground_state": {"method": "r²SCAN+U", "program": "dft", "energy_above_hull_meV_per_atom": 32, "band_gap_eV": 2.61, "band_gap_with_spin_orbit_eV": 2.58, "magnetic_order": "antiferromagnetic"}, "notes_on_the_results": {"notes": ["The gap with spin–orbit coupling is HSE06's, less the 0.03 eV that the coupling takes from the gap in r²SCAN+U on this structure."]}, "run_times": {"this_property": ["HSE06 single point with band energies (20 atoms, 32 k-points, bands at 3 k-points, spin-polarised): 76 s on 16 vCPUs (AMD EPYC)."]}}